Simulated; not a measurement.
{"formula": "FrLiAmO3", "space_group": "Cmcm", "property": "band gap", "method": {"name": "HSE06, without phonons or spin–orbit coupling", "program": "our DFT code", "known_error": "We have no test on such magnets, and in our tests on four magnetic dioxides of actinides HSE06 missed the measured gap by 0.3 eV on average."}, "notes": ["The least direct gap is taken within one spin.", "With americium this gap may depend on the code: in our one test, of its diiodide, VASP's was 0.4 eV narrower than our DFT code's.", "HSE06 with spin–orbit coupling isn't set up here for magnets.", "Spin–orbit coupling, which is left out, splits a partly filled f shell, and may change this gap markedly.", "Coordinates of k are in the reciprocal axes of the conventional cell.", "The remaining notes are on the crystal's structure and ground state.", "Nearly all the compounds of Am and Fr from which the hull is built are copies of like elements' compounds, so a missing competing phase is likelier than usual.", "A partly filled 5f shell has several states in r²SCAN, and a calculation can end in one that is up to 0.1 eV per atom above the lowest, with another gap and another ranking of the magnetic orders. In our tests against measurement, r²SCAN bound trivalent americium too weakly, by about 0.8 eV for each Am atom, and tetravalent by 0.4. So it can make americium divalent where it really isn't.", "The ground state's moments on americium are the spins alone, without the orbital moments that spin–orbit coupling brings. In trivalent americium, the usual kind, the orbital moment cancels the spin, so americium may really have no moment.", "r²SCAN can give a metal moments that are too large, or that the real one lacks, and can choose the wrong order."], "caution": "The crystal's structure or ground state is in some doubt; see the notes after the results.", "values": {"band_gap_eV": 1.18, "gap_type": "indirect", "valence_top_at": "zone-boundary point k = (0, 1, 0)", "conduction_bottom_at": "zone-boundary point k = (0.5, 0.5, 0)", "least_direct_gap_eV": 1.58, "least_direct_gap_at": "zone-boundary point k = (0, 1, 0)", "band_gap_with_spin_orbit_eV": null}, "structure": {"cell": {"a": 3.577, "b": 13.296, "c": 8.93}, "sites": [["Fr", "4c", 0, 0.2656, 0.25], ["Li", "4c", 0, 0.5421, 0.25], ["Am", "4a", 0, 0, 0], ["O", "4c", 0, 0.9734, 0.25], ["O", "8f", 0, 0.4033, 0.5503]], "relaxed_in": "r²SCAN", "starting_structure": "a guess, made by putting other elements into another crystal's structure, with its cell estimated from like compounds, by learned potentials and a fit to DFT's volumes"}, "ground_state": {"method": "r²SCAN", "program": "our DFT code", "energy_above_hull_meV_per_atom": 0, "band_gap_eV": 0.0, "band_gap_with_spin_orbit_eV": 0.0, "magnetic_order": "ferromagnetic", "kind_of_order_is_decided_in_this_method": false}, "notes_on_the_results": {"notes": ["Both edges belong to the majority spin.", "The structure was relaxed as a metal's, since r²SCAN leaves it no gap.", "The remaining notes are on the crystal's structure and ground state.", "The magnetic order is undecided, since the lowest states are too close to rank with confidence.", "r²SCAN puts the filled 5f levels of americium too high and the empty ones too low, which can close a gap, and then makes its magnetic order unreliable. Such salts are usually insulators, so the real crystal may well have a gap."]}, "run_times": {"this_property": ["Our DFT code, HSE06 single point with band energies, 2 runs (12 atoms, 80 k-points, bands at 8 k-points, spin-polarised): 10 to 13 min each on 32 vCPUs (Intel Xeon).", "Our DFT code, PBEsol+U single point, 2 runs (12 atoms, 20 k-points, spin-polarised): 21 to 28 s each on 4 vCPUs (Intel Xeon).", "Our DFT code, PBEsol+U search for the lowest filling of the orbitals (12 atoms, 20 k-points, spin-polarised, light settings): 12 min on 4 vCPUs (Intel Xeon).", "Together these used 13 vCPU-hours."]}}